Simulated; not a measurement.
{"formula": "Li3BN2", "space_group": "P2_1/c", "property": "phonon spectrum", "method": {"name": "harmonic phonons by finite displacements in r²SCAN", "program": "The DFT code for the forces and phonopy 4.13 for the interpolation, with our own scripts for the force constants and sums", "known_error": "In our tests of r²SCAN on insulators without moments, the highest optical frequency at Γ, without any longitudinal shift, was typically 1.3% from the measured one (91 crystals) and the entropy at 298 K 1.2% (62), with nine in ten within about 6 and 4%, but one soft polar mode was 30% too low."}, "notes": ["The force constants are from frozen waves at 8 distinct wavevectors, on a superlattice that is at least 10 Å across.", "The LO–TO splitting is from Born charges and ε∞ found by perturbation theory with r²SCAN.", "The optical frequencies at Γ are without the shift of the longitudinal modes.", "The sums over the modes are given whether or not the crystal survives to each temperature, and leave out anharmonicity and thermal expansion.", "An instability between the calculated wavevectors could be missed, as could a weak one to a uniform strain.", "The Debye temperature is that of a Debye spectrum with the same mean frequency, and can lie far from the usual one, which rests on the sound waves.", "The dispersion's lines are in the reciprocal axes of the conventional cell, and run from Γ up to the wave that doubles the primitive cell. A point with * is interpolated, which is least sure for the lowest branches, and can make a real mode imaginary. At ζ = 0 the longitudinal modes have their shift for that direction.", "Wavevectors q are in the reciprocal axes of the conventional cell.", "The remaining notes are on the crystal's structure and ground state.", "The gap in r²SCAN is typically 20 to 30% too narrow, by our tests."], "values": {"has_imaginary_modes": false, "highest_frequency_cm-1": 1822, "optical_frequencies_at_gamma_cm-1": [145, 168, 168, 170, 196, 202, 208, 215, 217, 241, 258, 271, 275, 281, 281, 294, 300, 304, 305, 308, 335, 338, 343, 344, 349, 353, 358, 371, 377, 385, 391, 395, 396, 397, 400, 405, 423, 428, 436, 443, 453, 474, 474, 484, 485, 498, 506, 514, 524, 544, 565, 579, 598, 620, 623, 630, 635, 636, 649, 651, 656, 1089, 1090, 1095, 1102, 1743, 1745, 1749, 1770], "highest_longitudinal_frequency_at_gamma_cm-1": 1820, "frequencies_at_zone_boundary_cm-1": {"q = (1/2, 0, 0)": [99, 126, 128, 167, 168, 176, 189, 199, 201, 211, 239, 244, 246, 257, 260, 264, 266, 298, 308, 308, 308, 321, 321, 329, 335, 336, 350, 354, 355, 355, 371, 372, 376, 384, 387, 391, 401, 402, 407, 424, 434, 434, 439, 456, 460, 486, 495, 505, 506, 506, 519, 521, 541, 549, 562, 574, 620, 629, 630, 631, 648, 654, 655, 662, 1095, 1095, 1097, 1103, 1746, 1762, 1787, 1811], "q = (0, 0, 1/2)": [101, 101, 135, 135, 167, 167, 192, 192, 203, 203, 216, 216, 239, 239, 269, 269, 275, 275, 293, 293, 316, 316, 325, 325, 336, 336, 354, 354, 359, 359, 374, 374, 384, 384, 393, 393, 403, 403, 417, 417, 430, 430, 448, 448, 486, 486, 497, 497, 522, 522, 539, 539, 550, 550, 582, 582, 631, 631, 639, 639, 654, 654, 654, 654, 1090, 1090, 1099, 1099, 1746, 1746, 1758, 1758], "q = (0, 1/2, 0)": [102, 102, 125, 125, 148, 148, 182, 182, 201, 201, 228, 228, 250, 250, 257, 257, 273, 273, 286, 286, 300, 300, 342, 342, 342, 342, 349, 349, 368, 368, 371, 371, 380, 380, 397, 397, 411, 411, 420, 420, 436, 436, 460, 460, 472, 472, 483, 483, 513, 513, 540, 540, 559, 559, 595, 595, 625, 625, 636, 636, 644, 644, 654, 654, 1093, 1093, 1096, 1096, 1745, 1745, 1783, 1783], "q = (1/2, 1/2, 1/2)": [109, 109, 157, 157, 171, 171, 210, 210, 218, 218, 243, 243, 262, 262, 262, 262, 282, 282, 304, 304, 308, 308, 331, 331, 337, 337, 344, 344, 355, 355, 372, 372, 377, 377, 395, 395, 405, 405, 424, 424, 446, 446, 450, 450, 469, 469, 471, 471, 508, 508, 517, 517, 553, 553, 559, 559, 626, 626, 638, 638, 649, 649, 651, 651, 1096, 1096, 1101, 1101, 1758, 1758, 1787, 1787], "q = (1/2, 0, 1/2)": [110, 110, 158, 158, 186, 186, 210, 210, 238, 238, 242, 242, 250, 250, 258, 258, 272, 272, 296, 296, 320, 320, 323, 323, 333, 333, 347, 347, 359, 359, 370, 370, 372, 372, 392, 392, 396, 396, 425, 425, 437, 437, 464, 464, 480, 480, 488, 488, 501, 501, 520, 520, 535, 535, 553, 553, 629, 629, 642, 642, 650, 650, 657, 657, 1096, 1096, 1097, 1097, 1767, 1767, 1782, 1782], "q = (0, 1/2, 1/2)": [118, 118, 119, 119, 182, 182, 187, 187, 201, 201, 216, 216, 244, 244, 265, 265, 280, 280, 286, 286, 314, 314, 329, 329, 335, 335, 355, 355, 362, 362, 373, 373, 391, 391, 391, 391, 404, 404, 417, 417, 445, 445, 448, 448, 474, 474, 486, 486, 507, 507, 526, 526, 571, 571, 585, 585, 625, 625, 643, 643, 653, 653, 654, 654, 1093, 1093, 1096, 1096, 1743, 1743, 1769, 1769], "q = (1/2, 1/2, 0)": [123, 123, 159, 159, 183, 183, 198, 198, 217, 217, 227, 227, 238, 238, 252, 252, 276, 276, 291, 291, 327, 327, 337, 337, 339, 339, 348, 348, 365, 365, 371, 371, 375, 375, 394, 394, 412, 412, 418, 418, 424, 424, 447, 447, 479, 479, 502, 502, 510, 510, 515, 515, 530, 530, 574, 574, 622, 622, 635, 635, 645, 645, 655, 655, 1093, 1093, 1105, 1105, 1743, 1743, 1802, 1802]}, "dispersion_cm-1": {"(ζ, 0, 0)": {"ζ = 0": [0, 0, 0, 145, 168, 168, 171, 202, 208, 212, 215, 217, 241, 258, 271, 277, 281, 281, 294, 300, 304, 305, 309, 335, 338, 343, 349, 353, 353, 358, 371, 377, 385, 391, 395, 396, 398, 405, 406, 423, 436, 443, 453, 473, 474, 474, 484, 485, 506, 514, 524, 544, 555, 565, 579, 598, 623, 629, 631, 635, 649, 651, 656, 659, 1089, 1090, 1095, 1102, 1743, 1749, 1770, 1822], "ζ = 1/4*": [71, 98, 137, 140, 162, 163, 185, 199, 201, 210, 231, 234, 244, 245, 262, 274, 277, 280, 295, 298, 300, 312, 321, 334, 339, 341, 352, 354, 354, 360, 373, 381, 384, 385, 388, 390, 393, 399, 405, 429, 432, 439, 447, 463, 473, 480, 486, 501, 512, 513, 521, 538, 550, 553, 566, 580, 622, 628, 631, 634, 647, 653, 656, 661, 1093, 1095, 1096, 1102, 1745, 1765, 1766, 1819], "ζ = 1/2": [99, 126, 128, 167, 168, 176, 189, 199, 201, 211, 239, 244, 246, 257, 260, 264, 266, 298, 308, 308, 308, 321, 321, 329, 335, 336, 350, 354, 355, 355, 371, 372, 376, 384, 387, 391, 401, 402, 407, 424, 434, 434, 439, 456, 460, 486, 495, 505, 506, 506, 519, 521, 541, 549, 562, 574, 620, 629, 630, 631, 648, 654, 655, 662, 1095, 1095, 1097, 1103, 1746, 1762, 1787, 1811]}, "(0, ζ, 0)": {"ζ = 0": [0, 0, 0, 145, 168, 169, 189, 196, 202, 208, 217, 217, 241, 258, 271, 275, 281, 284, 294, 300, 304, 305, 308, 335, 338, 344, 344, 349, 353, 359, 371, 377, 385, 392, 395, 397, 400, 405, 423, 427, 428, 443, 453, 470, 474, 474, 484, 496, 498, 514, 524, 544, 565, 572, 588, 598, 620, 623, 635, 636, 642, 649, 651, 656, 1089, 1091, 1095, 1102, 1745, 1749, 1770, 1792], "ζ = 1/4*": [54, 70, 76, 142, 162, 169, 178, 189, 197, 216, 219, 224, 232, 260, 264, 275, 275, 279, 287, 293, 302, 303, 324, 332, 336, 344, 348, 354, 364, 365, 366, 374, 380, 388, 397, 400, 405, 406, 420, 425, 430, 440, 455, 466, 469, 476, 483, 492, 508, 512, 524, 548, 556, 576, 585, 598, 621, 628, 632, 639, 641, 648, 652, 656, 1091, 1091, 1095, 1100, 1744, 1748, 1774, 1790], "ζ = 1/2": [102, 102, 125, 125, 148, 148, 182, 182, 201, 201, 228, 228, 250, 250, 257, 257, 273, 273, 286, 286, 300, 300, 342, 342, 342, 342, 349, 349, 368, 368, 371, 371, 380, 380, 397, 397, 411, 411, 420, 420, 436, 436, 460, 460, 472, 472, 483, 483, 513, 513, 540, 540, 559, 559, 595, 595, 625, 625, 636, 636, 644, 644, 654, 654, 1093, 1093, 1096, 1096, 1745, 1745, 1783, 1783]}, "(0, 0, ζ)": {"ζ = 0": [0, 0, 0, 145, 168, 168, 170, 202, 208, 210, 215, 217, 241, 258, 271, 281, 281, 281, 294, 300, 304, 305, 309, 335, 338, 343, 347, 349, 353, 358, 374, 377, 385, 391, 395, 396, 397, 405, 423, 425, 430, 436, 453, 474, 474, 484, 485, 496, 506, 514, 524, 544, 565, 573, 579, 599, 623, 631, 635, 636, 649, 651, 654, 656, 1089, 1090, 1095, 1102, 1743, 1749, 1750, 1770], "ζ = 1/4*": [57, 68, 108, 136, 162, 164, 177, 194, 206, 211, 217, 222, 242, 258, 265, 273, 274, 283, 294, 296, 304, 315, 324, 328, 333, 345, 346, 350, 356, 358, 371, 378, 379, 391, 392, 393, 399, 409, 417, 426, 432, 434, 447, 460, 474, 486, 496, 506, 508, 511, 528, 544, 556, 573, 580, 585, 625, 633, 635, 642, 648, 653, 654, 656, 1089, 1090, 1096, 1101, 1744, 1748, 1752, 1766], "ζ = 1/2": [101, 101, 135, 135, 167, 167, 192, 192, 203, 203, 216, 216, 239, 239, 269, 269, 275, 275, 293, 293, 316, 316, 325, 325, 336, 336, 354, 354, 359, 359, 374, 374, 384, 384, 393, 393, 403, 403, 417, 417, 430, 430, 448, 448, 486, 486, 497, 497, 522, 522, 539, 539, 550, 550, 582, 582, 631, 631, 639, 639, 654, 654, 654, 654, 1090, 1090, 1099, 1099, 1746, 1746, 1758, 1758]}}, "density_of_states": {"bin_width_cm-1": 100, "percent_of_modes": [1, 9, 17, 23, 16, 11, 11, 0, 0, 0, 4, 1, 0, 0, 0, 0, 0, 5, 0]}, "mean_frequency_cm-1": 503, "mean_frequency_by_element_cm-1": {"Li": 395, "B": 793, "N": 519}, "debye_temperature_of_the_mean_frequency_K": 964, "widest_gap_cm-1": 633, "branch_groups": [{"branches": 56, "range_cm-1": [0, 599], "kinetic_energy_percent": {"Li": 62, "N": 30}}, {"branches": 8, "range_cm-1": [618, 662], "kinetic_energy_percent": {"B": 63, "N": 25, "Li": 13}}, {"branches": 4, "range_cm-1": [1089, 1106], "kinetic_energy_percent": {"N": 99}}, {"branches": 4, "range_cm-1": [1739, 1822], "kinetic_energy_percent": {"B": 71, "N": 29}}], "zero_point_energy_meV_per_atom": 93.5, "vibrational_free_energy_meV_per_atom": {"50 K": 93, "100 K": 93, "200 K": 88, "298 K": 77, "600 K": 11, "1000 K": -128}, "vibrational_entropy_J_per_K_mol_atoms": {"50 K": 0.3, "100 K": 2.1, "200 K": 7.9, "298 K": 13.7, "600 K": 27.3, "1000 K": 38.9}, "isochoric_heat_capacity_J_per_K_mol_atoms": {"50 K": 1.0, "100 K": 4.7, "200 K": 12.4, "298 K": 16.7, "600 K": 21.6, "1000 K": 23.5}, "isochoric_specific_heat_at_298_K_J_per_g_K": 1.68, "mean_on_site_force_constant_N_per_m": {"Li": 71, "B": 605, "N": 368}, "rms_displacement_along_one_axis_at_298_K_Å": {"Li": 0.119, "B": 0.086, "N": 0.099}, "rms_displacement_along_one_axis_at_0_K_Å": {"Li": 0.085, "B": 0.058, "N": 0.063}, "rms_displacement_by_axis_at_298_K_Å": {"Li": {"a": 0.118, "b": 0.126, "c": 0.116}, "B": {"a": 0.081, "b": 0.09, "c": 0.088}, "N": {"a": 0.092, "b": 0.103, "c": 0.107}}}, "structure": {"cell": {"a": 5.105, "b": 7.039, "c": 6.722, "beta": 112.85}, "sites": [["Li", "4e", 0.2428, 0.2078, 0.3136], ["Li", "4e", 0.2487, 0.5126, 0.1247], ["Li", "4e", 0.2503, 0.5167, 0.5012], ["B", "4e", 0.2851, 0.6803, 0.8239], ["N", "4e", 0.0652, 0.5618, 0.7813], ["N", "4e", 0.4938, 0.2032, 0.1338]], "relaxed_in": "r²SCAN", "starting_structure": "a calculated one from the Materials Project"}, "ground_state": {"method": "r²SCAN", "program": "dft", "energy_above_hull_meV_per_atom": 0, "magnetic_order": "none"}, "notes_on_the_results": {"notes": ["The zone's boundary is listed only where a wave doubles the cell. The softest mode there has 65% of its kinetic energy on N, 25% on Li and 10% on B. N moves furthest."]}, "run_times": {"this_property": ["r²SCAN single point, 37 runs (24 atoms, 48 k-points): 12 to 16 s each on 4 vCPUs (AMD EPYC), summing to 8.8 min.", "r²SCAN single point, 127 runs (48 atoms, 24 k-points): 6 to 15 s each on 16 vCPUs, summing to 20 min.", "r²SCAN DFPT permittivity and Born charges with their ground state (24 atoms, 48 k-points, further k-points of its own for the field's response): 12 s on 16 vCPUs (AMD EPYC).", "phonopy, phonon spectrum and thermal properties from given force constants (24 atoms): 8 s on 4 vCPUs (AMD EPYC).", "phonopy, phonon density of states from given force constants (24 atoms): 4 s on 4 vCPUs (AMD EPYC).", "phonopy, phonon dispersion from given force constants (24 atoms): 2 s on 4 vCPUs (AMD EPYC).", "Together these used 6.0 vCPU-hours."]}}